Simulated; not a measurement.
{"formula": "La2MgAg2", "space_group": "P4/mbm", "property": "Bader charges", "method": {"name": "r²SCAN, with Bader's analysis of the density", "program": "our DFT code", "known_error": "In our tests on over 100 crystals, our DFT code's and VASP's mean charges of an element differed by 0.01 e in the median, and by about 0.3 e at most, in perchlorates, where our DFT code's match a calculation with all the electrons."}, "notes": ["A Bader charge is not an oxidation state: in a salt it's usually smaller, and in an alloy it also counts how the atoms share the space.", "Our own script averages the atoms' charges, and gives any maximum of the density on a bond between two like atoms of a non-metal or metalloid to those atoms.", "Electrons between the atoms, as in an electride, count as an atom's unless the density has a maximum there."], "values": {"mean_charges_e": {"La": 1.31, "Mg": 0.56, "Ag": -1.59}, "mean_basin_volumes_Å3": {"La": 25.9, "Mg": 20.0, "Ag": 33.6}}, "structure": {"cell": {"a": 8.244, "c": 4.092}, "sites": [["La", "4g", 0.173, 0.673, 0], ["Mg", "2b", 0, 0, 0.5], ["Ag", "4h", 0.3744, 0.8744, 0.5]], "relaxed_in": "r²SCAN", "starting_structure": "a calculated one from the Open Quantum Materials Database"}, "ground_state": {"method": "r²SCAN", "program": "our DFT code", "energy_above_hull_meV_per_atom": 4, "magnetic_order": "none"}, "run_times": {"this_property": ["Our DFT code, r²SCAN single point with Bader charges (10 atoms, 300 k-points): 26 s on 4 vCPUs (AMD EPYC)."]}}